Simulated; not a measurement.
{"formula": "AgScSe2", "space_group": "P-3m1", "property": "point defect", "of": {"defect": "Nd on Ag's site"}, "method": {"name": "HSE06 supercell at one k-point, with the atoms held where r²SCAN left them after a search in PBEsol, and corrected for its size, with the 4f electrons of Nd held in the core, as many as Nd³⁺ has", "program": "VASP 6.6.1, with our DFT code for the band gap and the permittivities, our DFT code for the step to the valence-band top, and pydefect 0.10.1 for the correction", "known_error": "This sort of defect wasn't checked systematically, but donors' levels deeper than 0.1 eV were 0.3 eV from measured ones on average, and anion vacancies' 0.5 eV; any level at which the 4f shell of Nd gains or loses an electron is missing, and so is any charge that needs one. Any check of this hybrid's levels against measurement, here or in the notes, used r²SCAN's step from the supercell's highest filled level to the valence-band top. None was repeated with the hybrid's own step, which is used here. That step is calculated in our DFT code, and is taken to be the same in VASP."}, "notes": ["Charges from +2 to 0 were calculated, in a supercell of 48 atoms whose images lie 10.2 Å apart. There, at one mean-value k-point, away from Γ, VASP relaxed ten defect structures with PBEsol, and then, with r²SCAN, the best at each charge that the defect held. A relaxation stops, often at its first step in the second functional, once it is predicted to gain under 4 meV more in the first or 8 meV in the second, and that gain is counted. One that runs out of steps may have up to 50 meV left. The size correction (after Kumagai and Oba) uses a static permittivity of 16 to 27 by axis.", "The 4f electrons of Nd are held in the core, so any band edge, level or trapping that they would bring is left out.", "Only the nearest neighbours are listed, so longer bonds may be left out.", "The remaining notes are on the crystal's structure and ground state.", "r²SCAN puts Cu's and Ag's filled d levels too high, so such a compound's gap is typically 0.6 to 1.1 eV too narrow, and can close."], "caution": "Some of these results are doubtful; see the notes after them.", "values": {"host_band_gap_eV": 1.52, "stable_charges": [2, 1, 0], "further_charges_may_be_stable": true, "transition_levels": [{"charges": "+2/+1", "above_valence_band_eV": null, "below_conduction_band_eV": null}, {"charges": "+1/0", "above_valence_band_eV": null, "below_conduction_band_eV": null}]}, "structure": {"cell": {"a": 3.896, "c": 6.627}, "sites": [["Ag", "1a", 0, 0, 0], ["Sc", "1b", 0, 0, 0.5], ["Se", "2d", "1/3", "2/3", 0.2683]], "relaxed_in": "r²SCAN", "starting_structure": "a calculated one from the Materials Project"}, "ground_state": {"method": "r²SCAN", "program": "our DFT code", "energy_above_hull_meV_per_atom": 0, "magnetic_order": "none"}, "notes_on_the_results": {"notes": ["VASP then ran HSE06 on three of the defect's structures and on the perfect cell, with the atoms held. Those are the states that were stable in r²SCAN or might become so, and the hybrid hasn't tested any other charge. The valence-band top is the perfect cell's highest level, moved by HSE06's own step from its k-point to the true top, and the gap of 1.5 eV is HSE06's by our DFT code. The step from the perfect cell's highest filled level to the valence-band top is 0.46 eV, by two HSE06 runs in our DFT code on r²SCAN's structures: the perfect supercell at its one k-point, and the crystal's own cell on a k-mesh. Having only one k-point shifts that level, usually downwards through the exact exchange, and counting the step from it cancels that error.", "A carrier that is widely spread in r²SCAN isn't shown to be localised in the hybrid. In so small a cell its exchange with itself and the size correction then make its level too deep, so that isn't settled.", "As the Fermi level rises through the gap, the defect's charge goes from +2 to +1, then 0. (+2/+1) isn't settled, and came out 1.32 eV above the valence-band top and 0.20 eV below the conduction-band bottom. (+1/0) isn't settled: at a charge of 0, a further electron may well be held like the one before it, but this method can't show by how much. It isn't known whether the defect can turn negative.", "Counting from the valence-band top, the study from r²SCAN's energies, in the same gap, has (+2/+1) shallow, about 0.062 eV from the conduction-band bottom by a hydrogen-like model; (+1/0) shallow, about 0.016 eV from the conduction-band bottom by a hydrogen-like model. Not all of that study's levels are settled.", "At a charge of +2, it has 6 Se at 2.89 Å, where Ag had 6 Se at 2.87 Å and 2 Sc at 3.31 Å (of which 2 Sc are now 3.57 Å away). At a charge of +1, with one unpaired electron and 60% of the atoms' spin on one Nd and two Sc, it has 6 Se at 2.90 Å and 2 Sc at 3.50 Å, where Ag had 6 Se at 2.87 Å and 2 Sc at 3.31 Å.", "These further numbers aren't settled. By HSE06's own states, at +2, +1 and 0, (+1/0) lies 0.05 eV inside the conduction band. The energy of so spread an electron depends on the cell. At its one k-point, the perfect crystal's lowest empty level lies 0.41 eV above the conduction-band bottom, and the electron gains up to 0.13 eV by exchange with itself."]}, "run_times": {"this_property": ["Our DFT code, r²SCAN single point (4 atoms, 144 k-points): 5 s on 4 vCPUs (AMD EPYC).", "Our DFT code, HSE06 single point with band energies (4 atoms, 196 k-points, bands at 3 k-points): 34 s on 16 vCPUs (AMD EPYC).", "Our DFT code, r²SCAN single point with band energies (4 atoms, 243 k-points, bands at 4 k-points): 5 s on 4 vCPUs (AMD EPYC).", "Our DFT code, r²SCAN DFPT Γ-point phonons, permittivity and Born charges with their ground state (4 atoms, 196 k-points, 405-point k-mesh for the density and further k-points of its own for the field's response): 72 s on 4 vCPUs (AMD EPYC).", "pydefect, finite-size charge corrections, 9 runs: 2 to 3 s each on 4 vCPUs (AMD EPYC), summing to 23 s.", "Our DFT code, HSE06 single point of the perfect supercell for the step to the valence-band top (48 atoms, 1 k-point): 26 s on 16 vCPUs (Intel Xeon).", "Our DFT code, HSE06 single point with band edges for the step to the valence-band top (4 atoms, 256 k-points): 13 s on 16 vCPUs (Intel Xeon).", "Its runs, timed or not, include those on the perfect crystal, and the semilocal search for the defect's structures."]}}